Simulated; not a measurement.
{"series": "on α-cristobalite SiO₂(101) with 4.9 single silanols per nm²: first W(NtBu)₂(NMe₂)₂ binds at O–H and loses NMe₂ as HNMe₂; and in this step HY adds across the grafted group's double bond to NtBu", "what_changes": "the molecule HY", "about": "These values are gathered from the members' own records, and the series may have further members that aren't given here. A pair of members is compared in the methods that have both. The methods disagree on it if two put it in opposite orders, each by more than any stated margin, and it's otherwise too close to tell if one is within that margin. Signs are counted likewise. A percentage is null where the mean size is within the margin. Agreement between methods doesn't show that they're right.", "quantities": [{"quantity": "the barrier from the lowest earlier minimum on the surface to the saddle, in eV", "methods_and_checks": ["Plane-wave PAW DFT on slabs in VASP 6.6.1, with no zero-point terms. A learned potential proposed the structures, r²SCAN+rVV10 converged them, and any other method is a single point on those. This sort of step hasn't been checked against measurements. Where 17 of our saddles' energies from the gas were set against experiments, mostly for small molecules on silicon and metals, r²SCAN+rVV10 was off by 0.38 eV on average (70% of their mean size), and too low in 16. On the same structures the error was 0.30 eV (55%) in rev-vdW-DF2, 0.28 eV (51%) in RPBE. These checks, and any counts of repeated searches, are from calculations in our DFT code, another code. On our DFT code's structures for 81 cases, VASP's barriers and energies differed from that code's by a mean 0.016 eV in r²SCAN+rVV10 (1.4% of their mean size), by 0.009 eV or less in HSE06-D3(BJ) and RPBE (under 1%), and by 0.031 eV in rev-vdW-DF2 (3%). In the 38 quickest of 64 cases that were repeated whole, r²SCAN+rVV10's values differed by a median 0.013 eV (1%). But three of those searches ended with another path or site, and had values up to fourfold, or 1.5 eV, apart. RPBE has no dispersion term, so can put a state that dispersion binds, as it does a large adsorbed molecule, far too high. The methods' agreement is therefore also counted without it."], "members": [{"member": "H₂O", "r²SCAN+rVV10": 0.4, "HSE06-D3(BJ)": 0.65, "rev-vdW-DF2": 0.46, "RPBE": 0.81}, {"member": "NH₃", "note": "Its own record lists a doubt.", "r²SCAN+rVV10": 0.31, "HSE06-D3(BJ)": 0.33, "rev-vdW-DF2": 0.25, "RPBE": 0.19}], "agreement": {"margin": 0.03, "all methods but RPBE": {"on_each_member's_sign": {"agree": 2, "disagree": 0}, "on_each_pair's_order": {"agree": 1, "disagree": 0}}, "all methods": {"on_each_member's_sign": {"agree": 2, "disagree": 0}, "on_each_pair's_order": {"agree": 1, "disagree": 0}}, "HSE06-D3(BJ) against r²SCAN+rVV10": {"on_each_member's_sign": {"agree": 2, "disagree": 0}, "on_each_pair's_order": {"agree": 1, "disagree": 0}, "mean_difference": 0.135, "mean_absolute_difference_as_percent_of_the_mean_size": 38.0, "mean_absolute_difference_in_changes_between_members_as_percent_of_their_mean_size": 255.6}, "rev-vdW-DF2 against r²SCAN+rVV10": {"on_each_member's_sign": {"agree": 2, "disagree": 0}, "on_each_pair's_order": {"agree": 1, "disagree": 0}, "mean_difference": 0.0, "mean_absolute_difference_as_percent_of_the_mean_size": 16.9, "mean_absolute_difference_in_changes_between_members_as_percent_of_their_mean_size": 133.3}, "RPBE against r²SCAN+rVV10": {"on_each_member's_sign": {"agree": 2, "disagree": 0}, "on_each_pair's_order": {"agree": 1, "disagree": 0}, "mean_difference": 0.145, "mean_absolute_difference_as_percent_of_the_mean_size": 74.6, "mean_absolute_difference_in_changes_between_members_as_percent_of_their_mean_size": 588.9}}}, {"quantity": "the largest rise on the whole way from the reactants to the products, any desorption included, in eV", "methods_and_checks": ["Plane-wave PAW DFT on slabs in VASP 6.6.1, with no zero-point terms. A learned potential proposed the structures, r²SCAN+rVV10 converged them, and any other method is a single point on those. This sort of step hasn't been checked against measurements. Where 17 of our saddles' energies from the gas were set against experiments, mostly for small molecules on silicon and metals, r²SCAN+rVV10 was off by 0.38 eV on average (70% of their mean size), and too low in 16. On the same structures the error was 0.30 eV (55%) in rev-vdW-DF2, 0.28 eV (51%) in RPBE. These checks, and any counts of repeated searches, are from calculations in our DFT code, another code. On our DFT code's structures for 81 cases, VASP's barriers and energies differed from that code's by a mean 0.016 eV in r²SCAN+rVV10 (1.4% of their mean size), by 0.009 eV or less in HSE06-D3(BJ) and RPBE (under 1%), and by 0.031 eV in rev-vdW-DF2 (3%). In the 38 quickest of 64 cases that were repeated whole, r²SCAN+rVV10's values differed by a median 0.013 eV (1%). But three of those searches ended with another path or site, and had values up to fourfold, or 1.5 eV, apart. RPBE has no dispersion term, so can put a state that dispersion binds, as it does a large adsorbed molecule, far too high. The methods' agreement is therefore also counted without it."], "members": [{"member": "H₂O", "r²SCAN+rVV10": 0.4, "HSE06-D3(BJ)": 0.65, "rev-vdW-DF2": 0.46, "RPBE": 0.81}, {"member": "NH₃", "note": "Its own record lists a doubt.", "r²SCAN+rVV10": 0.31, "HSE06-D3(BJ)": 0.33, "rev-vdW-DF2": 0.25, "RPBE": 0.47}], "agreement": {"margin": 0.03, "all methods but RPBE": {"on_each_member's_sign": {"agree": 2, "disagree": 0}, "on_each_pair's_order": {"agree": 1, "disagree": 0}}, "all methods": {"on_each_member's_sign": {"agree": 2, "disagree": 0}, "on_each_pair's_order": {"agree": 1, "disagree": 0}}, "HSE06-D3(BJ) against r²SCAN+rVV10": {"on_each_member's_sign": {"agree": 2, "disagree": 0}, "on_each_pair's_order": {"agree": 1, "disagree": 0}, "mean_difference": 0.135, "mean_absolute_difference_as_percent_of_the_mean_size": 38.0, "mean_absolute_difference_in_changes_between_members_as_percent_of_their_mean_size": 255.6}, "rev-vdW-DF2 against r²SCAN+rVV10": {"on_each_member's_sign": {"agree": 2, "disagree": 0}, "on_each_pair's_order": {"agree": 1, "disagree": 0}, "mean_difference": 0.0, "mean_absolute_difference_as_percent_of_the_mean_size": 16.9, "mean_absolute_difference_in_changes_between_members_as_percent_of_their_mean_size": 133.3}, "RPBE against r²SCAN+rVV10": {"on_each_member's_sign": {"agree": 2, "disagree": 0}, "on_each_pair's_order": {"agree": 1, "disagree": 0}, "mean_difference": 0.285, "mean_absolute_difference_as_percent_of_the_mean_size": 80.3, "mean_absolute_difference_in_changes_between_members_as_percent_of_their_mean_size": 277.8}}}, {"quantity": "the saddle's energy from the gas, in eV", "methods_and_checks": ["Plane-wave PAW DFT on slabs in VASP 6.6.1, with no zero-point terms. A learned potential proposed the structures, r²SCAN+rVV10 converged them, and any other method is a single point on those. This sort of step hasn't been checked against measurements. Where 17 of our saddles' energies from the gas were set against experiments, mostly for small molecules on silicon and metals, r²SCAN+rVV10 was off by 0.38 eV on average (70% of their mean size), and too low in 16. On the same structures the error was 0.30 eV (55%) in rev-vdW-DF2, 0.28 eV (51%) in RPBE. These checks, and any counts of repeated searches, are from calculations in our DFT code, another code. On our DFT code's structures for 81 cases, VASP's barriers and energies differed from that code's by a mean 0.016 eV in r²SCAN+rVV10 (1.4% of their mean size), by 0.009 eV or less in HSE06-D3(BJ) and RPBE (under 1%), and by 0.031 eV in rev-vdW-DF2 (3%). In the 38 quickest of 64 cases that were repeated whole, r²SCAN+rVV10's values differed by a median 0.013 eV (1%). But three of those searches ended with another path or site, and had values up to fourfold, or 1.5 eV, apart. RPBE has no dispersion term, so can put a state that dispersion binds, as it does a large adsorbed molecule, far too high. The methods' agreement is therefore also counted without it."], "members": [{"member": "H₂O", "r²SCAN+rVV10": -0.37, "HSE06-D3(BJ)": -0.09, "rev-vdW-DF2": -0.26, "RPBE": 0.5}, {"member": "NH₃", "note": "Its own record lists a doubt.", "r²SCAN+rVV10": -0.38, "HSE06-D3(BJ)": -0.18, "rev-vdW-DF2": -0.3, "RPBE": 0.47}], "agreement": {"margin": 0.03, "all methods but RPBE": {"on_each_member's_sign": {"agree": 2, "disagree": 0}, "on_each_pair's_order": {"agree": 0, "disagree": 0, "too_close_to_tell": 1}}, "all methods": {"on_each_member's_sign": {"agree": 0, "disagree": 2}, "on_each_pair's_order": {"agree": 0, "disagree": 0, "too_close_to_tell": 1}}, "HSE06-D3(BJ) against r²SCAN+rVV10": {"on_each_member's_sign": {"agree": 2, "disagree": 0}, "on_each_pair's_order": {"agree": 0, "disagree": 0, "too_close_to_tell": 1}, "mean_difference": 0.24, "mean_absolute_difference_as_percent_of_the_mean_size": 64.0, "mean_absolute_difference_in_changes_between_members_as_percent_of_their_mean_size": null}, "rev-vdW-DF2 against r²SCAN+rVV10": {"on_each_member's_sign": {"agree": 2, "disagree": 0}, "on_each_pair's_order": {"agree": 0, "disagree": 0, "too_close_to_tell": 1}, "mean_difference": 0.095, "mean_absolute_difference_as_percent_of_the_mean_size": 25.3, "mean_absolute_difference_in_changes_between_members_as_percent_of_their_mean_size": null}, "RPBE against r²SCAN+rVV10": {"on_each_member's_sign": {"agree": 0, "disagree": 2}, "on_each_pair's_order": {"agree": 0, "disagree": 0, "too_close_to_tell": 1}, "mean_difference": 0.86, "mean_absolute_difference_as_percent_of_the_mean_size": 229.3, "mean_absolute_difference_in_changes_between_members_as_percent_of_their_mean_size": null}}}, {"quantity": "the adsorption energy, in eV", "methods_and_checks": ["Plane-wave PAW DFT on slabs in VASP 6.6.1, with no zero-point terms. A learned potential proposed the structures, r²SCAN+rVV10 converged them, and any other method is a single point on those. This sort of step hasn't been checked against measurements. Where 17 of our saddles' energies from the gas were set against experiments, mostly for small molecules on silicon and metals, r²SCAN+rVV10 was off by 0.38 eV on average (70% of their mean size), and too low in 16. On the same structures the error was 0.30 eV (55%) in rev-vdW-DF2, 0.28 eV (51%) in RPBE. These checks, and any counts of repeated searches, are from calculations in our DFT code, another code. On our DFT code's structures for 81 cases, VASP's barriers and energies differed from that code's by a mean 0.016 eV in r²SCAN+rVV10 (1.4% of their mean size), by 0.009 eV or less in HSE06-D3(BJ) and RPBE (under 1%), and by 0.031 eV in rev-vdW-DF2 (3%). In the 38 quickest of 64 cases that were repeated whole, r²SCAN+rVV10's values differed by a median 0.013 eV (1%). But three of those searches ended with another path or site, and had values up to fourfold, or 1.5 eV, apart. RPBE has no dispersion term, so can put a state that dispersion binds, as it does a large adsorbed molecule, far too high. The methods' agreement is therefore also counted without it."], "members": [{"member": "H₂O", "r²SCAN+rVV10": -0.78, "HSE06-D3(BJ)": -0.74, "rev-vdW-DF2": -0.71, "RPBE": -0.31}, {"member": "NH₃", "note": "Its own record lists a doubt.", "r²SCAN+rVV10": -0.69, "HSE06-D3(BJ)": -0.51, "rev-vdW-DF2": -0.55, "RPBE": 0.28}], "agreement": {"margin": 0.03, "all methods but RPBE": {"on_each_member's_sign": {"agree": 2, "disagree": 0}, "on_each_pair's_order": {"agree": 1, "disagree": 0}}, "all methods": {"on_each_member's_sign": {"agree": 1, "disagree": 1}, "on_each_pair's_order": {"agree": 1, "disagree": 0}}, "HSE06-D3(BJ) against r²SCAN+rVV10": {"on_each_member's_sign": {"agree": 2, "disagree": 0}, "on_each_pair's_order": {"agree": 1, "disagree": 0}, "mean_difference": 0.11, "mean_absolute_difference_as_percent_of_the_mean_size": 15.0, "mean_absolute_difference_in_changes_between_members_as_percent_of_their_mean_size": 155.6}, "rev-vdW-DF2 against r²SCAN+rVV10": {"on_each_member's_sign": {"agree": 2, "disagree": 0}, "on_each_pair's_order": {"agree": 1, "disagree": 0}, "mean_difference": 0.105, "mean_absolute_difference_as_percent_of_the_mean_size": 14.3, "mean_absolute_difference_in_changes_between_members_as_percent_of_their_mean_size": 77.8}, "RPBE against r²SCAN+rVV10": {"on_each_member's_sign": {"agree": 1, "disagree": 1}, "on_each_pair's_order": {"agree": 1, "disagree": 0}, "mean_difference": 0.72, "mean_absolute_difference_as_percent_of_the_mean_size": 98.0, "mean_absolute_difference_in_changes_between_members_as_percent_of_their_mean_size": 555.6}}}, {"quantity": "the reaction energy, in eV", "methods_and_checks": ["Plane-wave PAW DFT on slabs in VASP 6.6.1, with no zero-point terms. A learned potential proposed the structures, r²SCAN+rVV10 converged them, and any other method is a single point on those. This sort of step hasn't been checked against measurements. Where 17 of our saddles' energies from the gas were set against experiments, mostly for small molecules on silicon and metals, r²SCAN+rVV10 was off by 0.38 eV on average (70% of their mean size), and too low in 16. On the same structures the error was 0.30 eV (55%) in rev-vdW-DF2, 0.28 eV (51%) in RPBE. These checks, and any counts of repeated searches, are from calculations in our DFT code, another code. On our DFT code's structures for 81 cases, VASP's barriers and energies differed from that code's by a mean 0.016 eV in r²SCAN+rVV10 (1.4% of their mean size), by 0.009 eV or less in HSE06-D3(BJ) and RPBE (under 1%), and by 0.031 eV in rev-vdW-DF2 (3%). In the 38 quickest of 64 cases that were repeated whole, r²SCAN+rVV10's values differed by a median 0.013 eV (1%). But three of those searches ended with another path or site, and had values up to fourfold, or 1.5 eV, apart. RPBE has no dispersion term, so can put a state that dispersion binds, as it does a large adsorbed molecule, far too high. The methods' agreement is therefore also counted without it."], "members": [{"member": "H₂O", "note": "In RPBE another of its products lies lower.", "r²SCAN+rVV10": -0.97, "HSE06-D3(BJ)": -0.74, "rev-vdW-DF2": -0.79, "RPBE": -0.1}, {"member": "NH₃", "note": "Its own record lists a doubt.", "r²SCAN+rVV10": -0.68, "HSE06-D3(BJ)": -0.47, "rev-vdW-DF2": -0.55, "RPBE": 0.36}], "agreement": {"margin": 0.03, "all methods but RPBE": {"on_each_member's_sign": {"agree": 2, "disagree": 0}, "on_each_pair's_order": {"agree": 1, "disagree": 0}}, "all methods": {"on_each_member's_sign": {"agree": 1, "disagree": 1}, "on_each_pair's_order": {"agree": 1, "disagree": 0}}, "HSE06-D3(BJ) against r²SCAN+rVV10": {"on_each_member's_sign": {"agree": 2, "disagree": 0}, "on_each_pair's_order": {"agree": 1, "disagree": 0}, "mean_difference": 0.22, "mean_absolute_difference_as_percent_of_the_mean_size": 26.7, "mean_absolute_difference_in_changes_between_members_as_percent_of_their_mean_size": 6.9}, "rev-vdW-DF2 against r²SCAN+rVV10": {"on_each_member's_sign": {"agree": 2, "disagree": 0}, "on_each_pair's_order": {"agree": 1, "disagree": 0}, "mean_difference": 0.155, "mean_absolute_difference_as_percent_of_the_mean_size": 18.8, "mean_absolute_difference_in_changes_between_members_as_percent_of_their_mean_size": 17.2}, "RPBE against r²SCAN+rVV10": {"on_each_member's_sign": {"agree": 1, "disagree": 1}, "on_each_pair's_order": {"agree": 1, "disagree": 0}, "mean_difference": 0.955, "mean_absolute_difference_as_percent_of_the_mean_size": 115.8, "mean_absolute_difference_in_changes_between_members_as_percent_of_their_mean_size": 58.6}}}]}